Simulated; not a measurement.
{"formula": "Sr2(O2)F2", "space_group": "C2/m", "property": "phonon spectrum", "method": {"name": "harmonic phonons by finite displacements in r²SCAN", "program": "The DFT code for the forces and phonopy 4.13 for the interpolation, with our own scripts for the force constants and sums", "known_error": "In our tests of r²SCAN on insulators without moments, the highest optical frequency at Γ, without any longitudinal shift, was typically 1.3% from the measured one (91 crystals) and the entropy at 298 K 1.2% (62), with nine in ten within about 6 and 4%, but one soft polar mode was 30% too low."}, "notes": ["The force constants are from frozen waves at 14 distinct wavevectors, on a superlattice that is at least 13 Å across.", "The LO–TO splitting is from Born charges and ε∞ found by perturbation theory with r²SCAN.", "The sums over the modes are given whether or not the crystal survives to each temperature, and leave out anharmonicity and thermal expansion.", "An instability between the calculated wavevectors could be missed, as could a weak one to a uniform strain.", "The Debye temperature is that of a Debye spectrum with the same mean frequency, and can lie far from the usual one, which rests on the sound waves.", "The dispersion's lines are in the reciprocal axes of the conventional cell, and run from Γ up to the wave that doubles the primitive cell. A point with * is interpolated, which is least sure for the lowest branches, and can make a real mode imaginary. At ζ = 0 the longitudinal modes have their shift for that direction.", "Wavevectors q are in the reciprocal axes of the conventional cell.", "The remaining notes are on the crystal's structure and ground state.", "The gap in r²SCAN is typically 20 to 30% too narrow, by our tests."], "structure": {"cell": {"a": 6.43, "b": 4.43, "c": 6.546, "beta": 93.71}, "sites": [["Sr", "4i", 0.1983, 0, 0.7594], ["O", "4g", 0, 0.3318, 0], ["F", "4i", 0.1845, 0, 0.3753]], "relaxed_in": "r²SCAN", "starting_structure": "a calculated one from the Open Quantum Materials Database"}, "values": {"has_imaginary_modes": false, "highest_frequency_cm-1": 903, "optical_frequencies_at_gamma_cm-1": [111, 116, 184, 205, 216, 218, 220, 233, 236, 256, 287, 288, 312, 354, 901], "frequencies_at_zone_boundary_cm-1": {"q = (0, 0, 1/2)": [56, 72, 79, 93, 130, 144, 187, 205, 208, 218, 251, 256, 285, 286, 312, 368, 397, 901], "q = (1/2, 1/2, 1/2)": [75, 103, 107, 120, 166, 187, 191, 212, 219, 232, 244, 266, 275, 285, 292, 313, 355, 902], "q = (1/2, 1/2, 0)": [86, 104, 130, 144, 170, 172, 188, 196, 229, 231, 237, 251, 259, 291, 300, 329, 350, 902], "q = (1, 0, 0)": [104, 123, 147, 152, 155, 164, 189, 198, 199, 229, 240, 249, 270, 278, 291, 291, 353, 902], "q = (1, 0, 1/2)": [112, 127, 127, 140, 152, 181, 196, 204, 212, 222, 228, 258, 262, 276, 277, 295, 358, 902]}, "dispersion_cm-1": {"(ζ, 0, 0)": {"ζ = 0": [0, 0, 0, 111, 116, 205, 206, 216, 219, 220, 234, 236, 287, 288, 312, 345, 403, 901], "ζ = 1/4*": [34, 38, 62, 117, 124, 194, 208, 213, 215, 219, 235, 242, 286, 287, 307, 338, 397, 901], "ζ = 1/2": [68, 74, 117, 132, 140, 181, 195, 205, 210, 228, 239, 241, 282, 286, 293, 319, 381, 902], "ζ = 3/4*": [94, 107, 146, 151, 152, 160, 190, 197, 206, 234, 235, 245, 275, 280, 291, 299, 362, 902], "ζ = 1": [104, 123, 147, 152, 155, 164, 189, 198, 199, 229, 240, 249, 270, 278, 291, 291, 353, 902]}, "(0, ζ, 0)": {"ζ = 0": [0, 0, 0, 111, 116, 183, 205, 216, 220, 227, 233, 256, 287, 288, 312, 354, 378, 901], "ζ = 1/4*": [50, 59, 96, 127, 135, 176, 193, 207, 222, 230, 239, 252, 272, 287, 311, 354, 364, 902], "ζ = 1/2": [98, 107, 143, 154, 158, 168, 179, 194, 216, 229, 237, 254, 269, 284, 307, 328, 346, 903], "ζ = 3/4*": [122, 131, 137, 145, 161, 166, 178, 205, 209, 226, 250, 254, 262, 273, 295, 303, 348, 902], "ζ = 1": [104, 123, 147, 152, 155, 164, 189, 198, 199, 229, 240, 249, 270, 278, 291, 291, 353, 902]}, "(0, 0, ζ)": {"ζ = 0": [0, 0, 0, 111, 116, 184, 205, 216, 219, 220, 236, 255, 287, 288, 312, 342, 409, 901], "ζ = 1/8*": [18, 20, 34, 108, 114, 184, 204, 210, 217, 219, 239, 255, 287, 288, 312, 346, 408, 901], "ζ = 1/4*": [35, 40, 68, 101, 108, 184, 192, 205, 213, 219, 245, 256, 286, 287, 312, 355, 404, 901], "ζ = 3/8*": [49, 58, 90, 93, 108, 167, 186, 205, 209, 219, 250, 256, 286, 286, 312, 364, 400, 901], "ζ = 1/2": [56, 72, 79, 93, 130, 144, 187, 205, 208, 218, 251, 256, 285, 286, 312, 368, 397, 901]}}, "density_of_states": {"bin_width_cm-1": 50, "percent_of_modes": [1, 7, 15, 17, 21, 20, 7, 6, 0, 0, 0, 0, 0, 0, 0, 0, 0, 0, 6]}, "mean_frequency_cm-1": 251, "mean_frequency_by_element_cm-1": {"Sr": 150, "O": 367, "F": 237}, "debye_temperature_of_the_mean_frequency_K": 482, "widest_gap_cm-1": 481, "branch_groups": [{"branches": 17, "range_cm-1": [0, 420], "kinetic_energy_percent": {"F": 35, "Sr": 35, "O": 29}}, {"branches": 1, "range_cm-1": [901, 903], "kinetic_energy_percent": {"O": 100}}], "zero_point_energy_meV_per_atom": 46.7, "vibrational_free_energy_meV_per_atom": {"50 K": 47, "100 K": 44, "200 K": 31, "298 K": 9, "600 K": -101, "1000 K": -304}, "vibrational_entropy_J_per_K_mol_atoms": {"50 K": 1.7, "100 K": 7.0, "200 K": 18.0, "298 K": 26.2, "600 K": 42.3, "1000 K": 54.7}, "isochoric_heat_capacity_J_per_K_mol_atoms": {"50 K": 4.0, "100 K": 11.8, "200 K": 19.2, "298 K": 21.7, "600 K": 23.9, "1000 K": 24.6}, "isochoric_specific_heat_at_298_K_J_per_g_K": 0.532, "mean_on_site_force_constant_N_per_m": {"Sr": 136, "O": 184, "F": 68}, "rms_displacement_along_one_axis_at_298_K_Å": {"Sr": 0.083, "O": 0.1, "F": 0.107}, "rms_displacement_along_one_axis_at_0_K_Å": {"Sr": 0.039, "O": 0.063, "F": 0.065}, "rms_displacement_by_axis_at_298_K_Å": {"Sr": {"a": 0.085, "b": 0.083, "c": 0.081}, "O": {"a": 0.099, "b": 0.092, "c": 0.11}, "F": {"a": 0.122, "b": 0.099, "c": 0.099}}}, "ground_state": {"method": "r²SCAN", "program": "dft", "energy_above_hull_meV_per_atom": 22, "magnetic_order": "none"}, "notes_on_the_results": {"notes": ["The optical frequencies at Γ are without the shift of the longitudinal modes, which takes none above the highest.", "The zone's boundary is listed only where a wave doubles the cell. The softest mode there has 78% of its kinetic energy on Sr and 15% on O, and moves the atoms mostly along a."]}, "run_times": {"this_property": ["r²SCAN single point, 108 runs: from 7 s (6 atoms, 128 k-points) to 27 s (24 atoms, 32 k-points) on 4 vCPUs (AMD EPYC), summing to 33 min.", "r²SCAN DFPT permittivity and Born charges with their ground state (6 atoms, 100 k-points, further k-points of its own for the field's response): 16 s on 4 vCPUs (AMD EPYC).", "phonopy, phonon spectrum and thermal properties from given force constants (6 atoms): 2 s on 4 vCPUs (Intel Xeon).", "phonopy, phonon density of states from given force constants (6 atoms): 2 s on 4 vCPUs (Intel Xeon).", "phonopy, phonon dispersion from given force constants (6 atoms): 2 s on 4 vCPUs (Intel Xeon).", "Together these used 2.2 vCPU-hours."]}}